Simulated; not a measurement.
{"material": "amorphous Sr₀.₆Zr₀.₄O₁.₀₂N₀.₂₅ on GaN", "family": "amorphous insulators on GaN and silicon carbide", "design": {"channel": "GaN", "host": "Sr", "guest": "Zr", "share": 0.4, "nitrogen": 0.2}, "what": "band alignment of amorphous Sr₀.₆Zr₀.₄O₁.₀₂N₀.₂₅ on GaN(0001)", "method": "The line-up is the mean of 10 stacks in r²SCAN, and the insulator's edges are the median of 6 vibrating cells in dielectric-dependent PBE0. All were quenched with the learned potential PET-MAD. The channel's edges are HSE06's, with spin–orbit coupling. The code is our DFT code, but for the channel's lattice and spin–orbit shift and the permittivity, which are VASP's. The interfaces are abrupt, with no interlayer. A stack has a gap if r²SCAN gives it over 0.3 eV at its one k-point. The others are averaged in, and the barriers are unsound if they are the majority. The optical permittivity is from r²SCAN in VASP.", "check_against_measurements": {"summary": "Barriers for holes were compared with 18 photoemission values from three groups, mostly of simple oxides on GaN. A change of insulator within one group's values was 0.63 eV off, against 1.03 eV for predicting no change, but among the metal oxides alone it was hardly better than predicting no change. Barriers for electrons failed the same check (1.6 eV off, no better than no change), and oxynitrides, the interface's own dipole and the other properties are unchecked.", "properties": {"barrier for holes": {"bar": "missed, with an error in a change of 0.63 eV, where 0.5 was allowed and predicting no change gives 1.03", "least_change_taken_as_resolved": "0.65 eV"}}, "failed": {"barrier for electrons": "an error in a change of 1.63 eV, against a bar of 0.50 and 1.60 for predicting no change"}}, "known_limit": "Against 12 measured cases on GaN and SiC, ten of this method's conduction edges were within about 0.8 eV, as often high as low. MgO's was about 3 eV too low, and that of an oxide of Al and Ti 1.5 eV too high. So a change in the barrier for electrons between insulators was no better than predicting none.", "caveats": ["By our own rule, a cell is partly crystallised if its cations' strongest Bragg peak is over half a perfect crystal's. Glassy ones have 0.15 to 0.4 of it, and some lie between.", "The hybrid's gaps of these glasses can miss those of real films by about 2 eV either way. Silica's is 9.9 eV against a measured 8.9 (Afanas'ev and Stesmans, 2000), and MgO's barriers on GaN are 2.3 eV for holes and 0.1 for electrons, against a measured 1.2 and 2.8 (Supardan and colleagues, 2019)."], "percent_of_stacks_with_a_gap": 90.0, "channel_gap_ev": 3.154, "values": {"electron_barrier_ev": 1.103, "hole_barrier_ev": -0.441, "insulator_gap_ev": 3.816, "density_g_cm3": 4.502, "optical_permittivity": 3.883}, "standard_errors_of_sampling": {"electron_barrier_ev": 0.162, "hole_barrier_ev": 0.155, "insulator_gap_ev": 0.156, "density_g_cm3": 0.041, "optical_permittivity": 0.038}, "partly_crystallised_but_counted_with_the_rest": {"stacks": "0 of 10", "cells_of_the_glass": "0 of 6"}, "definitions": "The barrier for holes is the channel's valence edge less the insulator's, and that for electrons is the insulator's conduction edge less the channel's. By our own rule, the glass's valence edge passes over one filled level for every 20 anions, which in oxides usually puts it 0.2 to 0.7 eV under the highest, and with nitrogen can put it further. Its conduction edge passes over up to as many empty levels that are spread over fewer than ten atoms.", "run_times": ["r²SCAN and HSE06 on the channel's crystal in our DFT code (4 atoms): 11 s on 16 vCPUs (Intel Xeon).", "melt, quench and vibrations of the glass with PET-MAD, 6 runs (102 atoms): 795 to 1,786 s each on 4 vCPUs (AMD EPYC, Intel Xeon).", "r²SCAN relaxation of the glass in our DFT code, 6 runs (102 atoms): 245 to 1,471 s each on 16 vCPUs (AMD EPYC, Intel Xeon).", "levels of the glass in our DFT code, once with HSE06 and twice with dielectric-dependent PBE0, 6 runs (102 atoms): 294 to 560 s each on 16 vCPUs (AMD EPYC, Intel Xeon).", "melt and quench of the insulator on the channel with PET-MAD, 10 runs (285 atoms): 606 to 1,648 s each on 16 vCPUs (AMD EPYC, Intel Xeon).", "r²SCAN relaxation of the stack in our DFT code, 10 runs (375 atoms): 519 to 2,625 s each on 16 vCPUs (AMD EPYC, Intel Xeon)."]}